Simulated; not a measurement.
{"material": "Fm-3m Co₂FeAl(110) on Pm-3m YB₆(110)", "family": "joints between two conductors", "design": {"substrate": "YB6", "film": "Co2FeAl", "fit": 1}, "method": "One abrupt interface between two stoichiometric slabs in vacuum, at 0 K, with the film strained to the substrate. Indices are on the axes of each space group's standard setting. Each crystal was relaxed beforehand in r²SCAN+rVV10 in VASP. The learned potential PET-MAD ranked its faces and endings, and with D3 chose the arrangement, and but for magnetic metals and some other magnets set the film's thinning and inner displacements and each slab's far face, which DFT holds as they are. r²SCAN+rVV10 in our DFT code (PAW, 480 eV, dipole correction) relaxed up to 6 Å on each side of the interface, and the same atoms of each slab alone, for up to three pairs of endings. The values are those of the pair with the highest work of separation less the cost of its two cuts, which is the potential's less what the bare slabs gain in DFT.", "check_against_measurements": {"summary": "The works were compared with published values for 30 pairs. The 6 pairs of solid elements, whose values rest on estimated surface energies, were 0.27 J/m² off (root mean square), but the 24 of a metal on a carbide, nitride or boride, mostly measured as liquid drops and then raised by 28% (the median by which the solid metals' calculated surface energies exceed their liquids' measured surface tensions), were 1.3 J/m² too high on average, and their differences hardly beat predicting none (1.15 against 1.26 J/m²). The work functions of 41 faces, nearly all of elements, were 0.31 eV off, and 0.11 eV too low on average. Works between other compounds, and the distance, are unchecked. About a fifth of the library was added after this comparison: most of its magnets, ordered alloys and semimetals, every crystal of over 24 atoms, and those with Pr, Nd or a noble gas.", "properties": {"work of separation": {"bar": "missed, with an error in a change of 1.18 J/m², against a bar of 0.45 and 1.44 for predicting no change", "least_change_taken_as_resolved": "1.45 J/m²"}, "contact potential": {"bar": "missed, with an error in a change of 0.41 eV, against a bar of 0.30 and 0.82 for predicting no change", "least_change_taken_as_resolved": "0.45 eV"}}}, "warnings": ["Nothing tests how far the two crystals would react in time, or whether this interface could be grown. Other faces, endings or oxygen contents can give very different values."], "substrate": {"formula": "YB6", "space_group": "Pm-3m", "lattice_lengths_A": [4.086, 4.086, 4.086], "face": "(110)", "cells_in_the_ending": 1, "outer_planes_before_relaxing": "B₂, B₂ at 1.1 Å, YB₂ at 2.0 Å, B₂ at 2.9 Å", "on_the_relaxed_bare_face": "each element's outermost atom lies at a depth of 0.0 Å for B and 1.6 Å for Y", "bare_work_function_eV": 5.51}, "film": {"formula": "Co2FeAl", "space_group": "Fm-3m", "lattice_lengths_A": [5.644, 5.644, 5.644], "face": "(110)", "cells_in_the_ending": 1, "outer_planes_before_relaxing": "Co₂FeAl, Co₂FeAl at 2.0 Å", "on_the_relaxed_bare_face": "each element's outermost atom lies at a depth of 0.0 Å for Al, 0.0 Å for Co and 0.1 Å for Fe", "note": "The lattice lengths are the unstrained crystal's, and the bare levels the strained film's.", "bare_work_function_eV": 4.81}, "fit": "1 cell of Co₂FeAl(110) on 1 of YB₆(110), with [1-10] along [001], in 23.6 Å² and 52 atoms; the film is strained by +2.4% and +2.4% in the plane and −2.6% along its normal", "values": {"work_of_separation_J_per_m2": 3.26, "shortest_distance_across_A": 2.0, "contact_potential_eV": -0.7}, "standard_errors": {}, "definitions": {"work_of_separation_J_per_m2": "The energy to part the interface into two relaxed slabs, with the film still strained.", "shortest_distance_across_A": "The shortest distance between an atom of the substrate and one of the film.", "contact_potential_eV": "The film's work function less the substrate's, on the bare faces that join."}, "search": ["the learned potential PET-MAD, with D3's dispersion, relaxed 32 placings of 2 pairs of endings, and has a work of separation of 3.60 J/m² for this one", "YB₆ ends, before relaxing and in one cell of its face, in B₂, B₂ at 1.1 Å, YB₂ at 2.0 Å, B₂ at 2.9 Å", "Co₂FeAl ends, before relaxing and in one cell of its face, in Co₂FeAl, Co₂FeAl at 2.0 Å", "the potential has no spin, and was given Ni in place of Co and Cr in place of Fe", "in the search, ferromagnetic Co₂FeAl kept its bulk's structure throughout"], "other_endings": ["in the same DFT with YB₆ ending in YB₂, B₂ at 0.9 Å, B₂ at 2.0 Å, YB₂ at 2.9 Å, which ranks 0.12 J/m² behind: contact potential +1.15 eV and work of separation 3.14 J/m², with a bare work function of 3.66 eV for YB₆ and Co–B nearest across (its joined cell's furthest atom, of Y, moved 0.42 Å)"], "bonding": "shortest distance across 2.00 Å (Fe–B, the film's atom first); contacts within 1.17 times their covalent radii and 0.7 Å of both atoms' shortest: Fe–B 8.5 per nm² at 2.00 Å, Co–B 8.5 per nm² at 2.17 Å", "structure": {"cell_A": [[4.086, 0.0, 0.0], [0.0, 5.778, 0.0], [0.0, 0.0, 35.84]], "symbols": "Y B B B B B B Y B B B B B B Y B B B B B B Y B B B B B B Co Co Fe Al Co Co Fe Al Co Co Fe Al Co Co Fe Al Co Co Fe Al Co Co Fe Al", "substrate_atoms": 28, "positions_from_the_learned_potential_A": [[4.07, 0.01, 7.3], [3.31, 2.89, 7.04], [0.75, 2.88, 7.03], [2.03, 1.97, 7.58], [2.03, 3.8, 7.58], [2.03, 0.89, 8.84], [2.03, 4.89, 8.84], [0.03, 2.88, 9.67], [3.26, 5.78, 9.75], [0.81, 5.78, 9.75], [2.04, 4.9, 10.58], [2.04, 0.88, 10.58], [2.04, 3.76, 11.73], [2.04, 2.02, 11.73], [0.08, 5.78, 12.76], [3.27, 2.89, 12.59], [0.82, 2.89, 12.6], [2.06, 2.03, 13.46], [2.06, 3.76, 13.46], [2.1, 0.87, 14.61], [2.1, 4.91, 14.6], [0.23, 2.89, 16.0], [3.34, 0.0, 15.47], [0.89, 0.0, 15.51], [2.13, 4.9, 16.35], [2.13, 0.89, 16.35], [2.3, 3.79, 17.56], [2.3, 1.99, 17.56], [3.08, 4.34, 28.81], [3.08, 1.45, 28.81], [1.04, 0.0, 28.81], [1.04, 2.89, 28.81], [1.04, 1.45, 26.86], [1.04, 4.34, 26.86], [3.08, 2.89, 26.86], [3.08, 0.0, 26.86], [3.08, 4.34, 24.92], [3.08, 1.45, 24.92], [1.04, 0.0, 24.92], [1.04, 2.89, 24.92], [1.04, 1.45, 22.98], [1.04, 4.34, 22.98], [3.08, 2.89, 22.98], [3.08, 0.0, 22.98], [3.08, 4.34, 21.03], [3.08, 1.45, 21.03], [1.04, 0.0, 21.03], [1.04, 2.89, 21.03], [1.04, 1.45, 19.09], [1.04, 4.34, 19.09], [3.08, 2.89, 19.09], [3.08, 0.0, 19.09]], "relaxed_positions_A": [[4.07, 0.01, 7.3], [3.31, 2.89, 7.04], [0.75, 2.88, 7.03], [2.03, 1.97, 7.58], [2.03, 3.8, 7.58], [2.03, 0.89, 8.84], [2.03, 4.89, 8.84], [0.03, 2.88, 9.67], [3.26, 5.78, 9.75], [0.81, 5.78, 9.75], [2.04, 4.9, 10.58], [2.04, 0.88, 10.58], [2.04, 3.76, 11.73], [2.04, 2.02, 11.73], [-0.03, 5.78, 12.51], [3.27, 2.89, 12.6], [0.82, 2.89, 12.61], [2.05, 2.02, 13.48], [2.05, 3.75, 13.47], [2.06, 0.86, 14.64], [2.06, 4.91, 14.64], [0.0, 2.89, 16.01], [3.29, -0.0, 15.52], [0.84, -0.0, 15.53], [2.07, 4.9, 16.4], [2.07, 0.88, 16.4], [2.07, 3.76, 17.61], [2.07, 2.02, 17.61], [2.64, 4.34, 28.94], [2.64, 1.45, 28.94], [0.6, 0.0, 28.94], [0.6, 2.89, 28.94], [0.6, 1.45, 26.99], [0.6, 4.34, 26.99], [2.64, 2.89, 26.99], [2.64, 0.0, 26.99], [2.64, 4.34, 25.05], [2.64, 1.45, 25.05], [0.6, 0.0, 25.05], [0.6, 2.89, 25.05], [0.6, 1.43, 23.07], [0.6, 4.35, 23.07], [2.64, 2.89, 23.07], [2.64, 0.0, 23.1], [2.63, 4.37, 21.11], [2.63, 1.42, 21.11], [0.59, 0.0, 21.05], [0.59, 2.89, 21.13], [0.59, 1.52, 19.11], [0.59, 4.27, 19.11], [2.67, 2.89, 19.31], [2.6, 0.0, 19.01]], "largest_force_eV_per_A": 0.074}, "run_times": ["structure search with the learned potential PET-MAD and D3 (52 atoms): 189 s on 16 vCPUs (AMD EPYC).", "r²SCAN+rVV10 relaxation of a slab in our DFT code, 5 runs (24 to 52 atoms): 46 to 441 s each on 16 vCPUs (AMD EPYC).", "r²SCAN+rVV10 single point of a slab in our DFT code, 5 runs (24 to 52 atoms): 10 to 213 s each on 16 vCPUs (AMD EPYC)."]}